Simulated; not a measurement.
{"formula": "Rb3Tl3BaI8", "space_group": "R-3m", "property": "orbital make-up of the electronic states", "method": {"name": "r²SCAN+rVV10, with Löwdin's projections of the states", "program": "our DFT code", "known_error": "In our tests on 61 crystals, our DFT code and VASP agreed within 0.05 eV on a centre and 1 point on a share nine times in ten, but another choice of orbitals often changes a share by 10 to 60% of itself, and typically moves a centre by 0.1 eV, or by 0.3 for an early metal's d and 0.7 for a metal's p."}, "notes": ["Our DFT code projects the states on free atoms' orbitals, made orthogonal by Löwdin's method, and our own script averages over energy, so counts and shares are approximate.", "A shell's centre is the mean energy of the middle 80% of its filled states, over all its element's atoms, and its marks are the means around their 10% and 90% points. Its count includes its share of the bonds, so a formally empty shell has one too.", "Energies are from the valence-band top, and states are counted down to −17 eV. A shell may have gaps between its marks, so its centre is a mean and needn't be a level. Weight in a distant band can pull a mark far out, and the centre too.", "The shares of the highest filled and the lowest empty state are means over any states that are degenerate with them. Those within 0.3 eV can differ, since a flatter band nearby can outweigh that state.", "The rest of the states lies in shells that aren't named, such as most elements' outer s, or in no orbital, as between the atoms. Most metals' empty p shells aren't projected on, so their neighbours' counts and shares take in part of that weight.", "The empty d shell of Ba is projected on for the shares, and not for the counts.", "The d shell of Ba is wide enough to take in part of the neighbours' states, so its weight in the filled states can be too high.", "These states are calculated without spin–orbit coupling, which would split Ba 5p, I 5p, Rb 4p and Tl 6p.", "The remaining notes are on the crystal's structure and ground state.", "Without spin–orbit coupling, the gap in r²SCAN+rVV10 of a halide of Tl or Pb is typically about 10% too narrow.", "With spin–orbit coupling a gap in r²SCAN+rVV10 is usually too narrow, so it needn't be nearer the real one than the gap without."], "structure": {"cell": {"a": 9.943, "c": 25.401}, "sites": [["Rb", "9d", 0.5, 0, 0.5], ["Tl", "9e", 0.5, 0, 0], ["Ba", "3a", 0, 0, 0], ["I", "6c", 0, 0, 0.2537], ["I", "18h", 0.1637, 0.8363, 0.0777]], "relaxed_in": "r²SCAN+rVV10", "starting_structure": "a calculated one from the Alexandria database"}, "values": {"filled_shells": {"Rb 4p": {"electrons_per_atom": 6.0, "centre_eV": -9.92, "lower_mark_eV": -10.1, "upper_mark_eV": -9.8}, "Tl 6s": {"electrons_per_atom": 2.0, "centre_eV": -3.62, "lower_mark_eV": -4.3, "upper_mark_eV": -0.1}, "Tl 6p": {"electrons_per_atom": 0.9, "centre_eV": null, "lower_mark_eV": null, "upper_mark_eV": -1.1}, "Ba 5p": {"electrons_per_atom": 6.0, "centre_eV": -12.16, "lower_mark_eV": -12.3, "upper_mark_eV": -11.1}, "I 5p": {"electrons_per_atom": 5.6, "centre_eV": -1.06, "lower_mark_eV": -1.9, "upper_mark_eV": -0.4}}, "shares_within_0.3_eV_of_the_valence_band_top_percent": {"I 5p": 75, "Tl 6s": 22, "Ba 5d": 1, "the rest": 2}, "shares_within_0.3_eV_of_the_conduction_band_bottom_percent": {"Tl 6p": 68, "I 5p": 4, "Ba 5d": 1, "the rest": 27}, "shares_of_the_highest_filled_state_percent": {"I 5p": 77, "Tl 6s": 22, "the rest": 1}, "shares_of_the_lowest_empty_state_percent": {"Tl 6p": 65, "I 5p": 2, "the rest": 33}}, "ground_state": {"method": "r²SCAN+rVV10", "program": "our DFT code", "energy_above_hull_meV_per_atom": 42, "magnetic_order": "none"}, "notes_on_the_results": {"notes": ["Part of Tl 6p lies far down, among the s bands, which pull its lower mark down to −11.3 eV, and can pull its centre too, which comes out at −2.85 eV, so neither is given as a value.", "The highest energy at which Rb 4p holds most of the states is −9.74 eV, with no empty range between that and the next filled states. The highest energy at which Ba 5p holds most of the states is −12.29 eV, and the next band begins 0.75 eV above that."]}, "run_times": {"this_property": ["Our DFT code, r²SCAN+rVV10 single point with density of states, 2 runs (15 atoms, 3×3×3 k-mesh, 7×7×7 k-mesh for the density of states): 46 to 51 s each on 16 vCPUs (Intel Xeon).", "Of these, the runs added for the analysis of the shells (methods run: r²SCAN+rVV10) used 14 vCPU-minutes.", "Of these, the runs added for the analysis of the band edges (methods run: r²SCAN+rVV10) used 12 vCPU-minutes.", "A calculation may also rest on runs that weren't added for it."]}}